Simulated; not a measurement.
{"formula": "TiCoNiIr", "space_group": "Pmmm", "property": "surface energy and work function", "of": {"face": "(1 0 0)", "terminations": ["TiNi, with CoIr at 1.87 Å beneath it as cut", "CoIr, with TiNi at 1.87 Å beneath it as cut"]}, "method": {"name": "r²SCAN on a slab", "program": "dft", "known_error": "In our r²SCAN tests on four faces of Fe and Ni, work functions were 0.25 to 1.0 eV too low, and Fe's mean surface energy matched measurement; other magnets' are untested."}, "notes": ["The slab was started in the crystal's magnetic order, and no other was tried at the face.", "The surface stress is rough: in our test on one face of a metal, it went from 0.8 to 1.9 N/m with the mesh and the thickness.", "The moments are sizes, for each element's outermost atoms, however deep those lie. Each is within a sphere whose radius is about 0.4 of its atom's shortest bond, so a change in that bond at the face changes the value by that alone.", "The cut breaks 14.8 Co–Ni (2.61 Å), 14.8 Ni–Ir (2.63 Å), 14.8 Ti–Co (2.63 Å) and 14.8 Ti–Ir (2.61 Å) bonds per nm², for the two new faces together.", "The slab's two sides differ, so its energy and stress are their means, and any pair of numbers is in the order of the terminations.", "The slab is bare and stoichiometric. A learned potential (PET-OMat) chose its cut and starting positions, from which r²SCAN relaxed it, with its middle held. A reconstruction may have been missed, and no other thickness was tried.", "The values leave out spin–orbit coupling.", "The remaining notes are on the crystal's structure and ground state.", "r²SCAN puts the magnetic metals Cr, Fe and Co too low in energy beside many of their compounds, so one that has been made can seem unstable, most of all where that element is among its competing phases.", "r²SCAN can give a metal moments that are too large, or that the real one lacks, and can choose the wrong order."], "structure": {"cell": {"a": 3.734, "b": 3.658, "c": 3.693}, "sites": [["Ti", "1a", 0, 0, 0], ["Co", "1d", 0.5, 0, 0.5], ["Ni", "1g", 0, 0.5, 0.5], ["Ir", "1f", 0.5, 0.5, 0]], "relaxed_in": "r²SCAN", "starting_structure": "a calculated one from the Alexandria database", "slab": {"atoms": 12, "thickness_A": 11.2, "surface_cell": {"a": 3.69, "b": 3.66, "gamma": 90.0}}}, "values": {"mean_surface_energy_J_per_m2": 2.86, "work_function_eV": [4.38, 4.74], "mean_tensile_surface_stress_averaged_over_directions_N_per_m": 1.8, "outer_atoms_move_out_from_slab_middle_A": [{"Ti": -0.12, "Ni": -0.14}, {"Co": 0.04, "Ir": -0.06}], "moment_within_spheres_of_topmost_atoms_μB": [{"Ti": 0.33, "Co": 1.4}, {"Ti": 0.27, "Co": 1.96}], "their_moment_within_spheres_in_the_crystal_μB": [{"Ti": 0.31, "Co": 1.61}, {"Ti": 0.31, "Co": 1.61}]}, "ground_state": {"method": "r²SCAN", "program": "dft", "energy_above_hull_meV_per_atom": 27, "magnetic_order": "ferromagnetic"}, "run_times": {"this_property": ["The learned potential PET-OMat, first guess at the structure, which DFT may not use (4 atoms): 8 s on 4 vCPUs (AMD EPYC).", "The learned potential PET-OMat, screening and relaxations of candidate slabs, 3 runs (at most 96 atoms): from 16 s (1 face) to 64 s (12 faces) on 16 vCPUs, summing to 1.7 min.", "r²SCAN relaxation in a fixed cell, 3 runs (spin-polarised, cell with vacuum, 5 steps): from 40 s (20 atoms, 49 k-points) to 52 s (12 atoms, 100 k-points) on 16 vCPUs, summing to 2.2 min.", "r²SCAN single point, 6 runs (spin-polarised): from 17 s (4 atoms, 4,050 k-points) to 1.7 min (12 atoms, 225 k-points, cell with vacuum) on 16 vCPUs, summing to 5.6 min.", "Together these used 2.6 vCPU-hours.", "These runs were for 3 cuts of its faces together."]}}